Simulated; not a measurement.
{"series": "desorption of a radical, as the reaction changes (crystal: AlSb; face: (110); cover of the other sites: none; other atom's group: nothing; at a surface Al atom)", "what_changes": "the reaction", "about": "These values are gathered from the members' own records, and the series may have further members that aren't given here. A pair of members is compared in the methods that have both. The methods disagree on it if two put it in opposite orders, each by more than any stated margin, and it's otherwise too close to tell if one is within that margin. Signs are counted likewise. A percentage is null where the mean size is within the margin. Agreement between methods doesn't show that they're right.", "quantities": [{"quantity": "the desorption energy, in eV", "methods_and_checks": ["Plane-wave PAW DFT on slabs in the DFT code, with no zero-point terms. A learned potential proposed the structures, r²SCAN+rVV10 converged them, and any other method is a single point on those. Too few measurements were found to check this sort of step. Against the measured barrier to methyl's desorption from GaAs(001), whose face and coverage needn't be ours, r²SCAN+rVV10 was 0.37 eV too low (19% of its size). On the same structures the error was 0.26 eV (13%) in HSE06-D3(BJ), 0.36 eV (18%) in rev-vdW-DF2, 0.74 eV (38%) in RPBE. RPBE has no dispersion term, so can put a state that dispersion binds, as it does a large adsorbed molecule, far too high. The methods' agreement is therefore also counted without it."], "members": [{"member": "CH₃* → CH₃(g)", "r²SCAN+rVV10": 1.77, "HSE06-D3(BJ)": 1.87, "rev-vdW-DF2": 1.83, "RPBE": 1.48}, {"member": "Cl* → Cl(g)", "r²SCAN+rVV10": 3.46, "HSE06-D3(BJ)": 3.4, "rev-vdW-DF2": 3.34, "RPBE": 3.0}, {"member": "C₂H₅* → C₂H₅(g)", "r²SCAN+rVV10": 1.54, "HSE06-D3(BJ)": 1.66, "rev-vdW-DF2": 1.61, "RPBE": 1.15}, {"member": "H* → H(g)", "r²SCAN+rVV10": 1.94, "HSE06-D3(BJ)": 1.82, "rev-vdW-DF2": 1.97, "RPBE": 1.77}], "agreement": {"margin": 0.03, "all methods but RPBE": {"on_each_member's_sign": {"agree": 4, "disagree": 0}, "on_each_pair's_order": {"agree": 5, "disagree": 1}}, "all methods": {"on_each_member's_sign": {"agree": 4, "disagree": 0}, "on_each_pair's_order": {"agree": 5, "disagree": 1}}, "HSE06-D3(BJ) against r²SCAN+rVV10": {"on_each_member's_sign": {"agree": 4, "disagree": 0}, "on_each_pair's_order": {"agree": 5, "disagree": 1}, "mean_difference": 0.01, "mean_absolute_difference_as_percent_of_the_mean_size": 4.6, "mean_absolute_difference_in_changes_between_members_as_percent_of_their_mean_size": 14.8}, "rev-vdW-DF2 against r²SCAN+rVV10": {"on_each_member's_sign": {"agree": 4, "disagree": 0}, "on_each_pair's_order": {"agree": 6, "disagree": 0}, "mean_difference": 0.01, "mean_absolute_difference_as_percent_of_the_mean_size": 3.2, "mean_absolute_difference_in_changes_between_members_as_percent_of_their_mean_size": 10.1}, "RPBE against r²SCAN+rVV10": {"on_each_member's_sign": {"agree": 4, "disagree": 0}, "on_each_pair's_order": {"agree": 6, "disagree": 0}, "mean_difference": -0.328, "mean_absolute_difference_as_percent_of_the_mean_size": 15.0, "mean_absolute_difference_in_changes_between_members_as_percent_of_their_mean_size": 16.4}}}]}